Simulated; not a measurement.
{"formula": "FeAlTiO5", "space_group": "Cmc2_1", "property": "magnetic ground state among collinear orders", "method": {"name": "r²SCAN+U (U = 2.5 eV on Fe and 1.4 eV on Ti)", "program": "dft", "known_error": "On oxides and halides with a U in our tests, it told rightly whether a magnet has a net moment or is an antiferromagnet in 158 of 184, missed measured ordered moments by 0.3 μB on average, and gave an order to 10 of 11 that really have none. Its competing phases and elements may have used any of our builds. Put on one zero, their energies agreed within 0.13 meV per atom in nine of ten, but about one magnetic run in fifty ended in another state."}, "notes": ["The moments are spins alone, and a site's is that within a sphere whose radius is about 0.4 of its atom's shortest bond.", "A label such as O1 counts that element's sites, in the structure's order.", "In our tests on oxides, the gap in r²SCAN with a U missed measured ones by 0.5 eV on average, and was about as often too wide as too narrow."], "caution": "Some of these results are doubtful; see the notes after them.", "values": {"magnetic_order": "antiferromagnetic", "kind_of_order_is_decided_in_this_method": true, "net_moment_μB_per_formula_unit": 0.0, "site_moments_μB": {"Fe": [3.88, -3.88], "O1": [0.09, -0.09], "O2": [0.14, -0.14], "O3": [0.07, -0.07], "O5": [0.04, -0.04]}, "list_of_orders": [{"order": "the ground state's order (spins opposed in all of the Fe–Fe pairs at 3.71 Å, half at 5.19 Å and none at 5.51 Å)", "energy_meV_per_magnetic_atom": -91}, {"order": "spins opposed in all of the Fe–Fe pairs at 3.71 Å, half at 5.19 Å and half at 5.51 Å", "energy_meV_per_magnetic_atom": -90}, {"order": "spins opposed in all of the Fe–Fe pairs at 3.71 Å, half at 5.19 Å and all at 5.51 Å", "energy_meV_per_magnetic_atom": -89}, {"order": "spins opposed in half of the Fe–Fe pairs at 3.71 Å, 3/4 at 5.19 Å and none at 5.51 Å", "energy_meV_per_magnetic_atom": -48}, {"order": "parallel spins", "energy_meV_per_magnetic_atom": 0}]}, "structure": {"cell": {"a": 3.699, "b": 9.676, "c": 9.662}, "sites": [["Fe", "4a", 0, 0.1381, 0], ["Al", "4a", 0, 0.1886, 0.3215], ["Ti", "4a", 0, 0.1321, 0.6359], ["O", "4a", 0, 0.0482, 0.1908], ["O", "4a", 0, 0.0537, 0.4549], ["O", "4a", 0, 0.2558, 0.8159], ["O", "4a", 0, 0.3039, 0.4912], ["O", "4a", 0, 0.314, 0.1575]], "relaxed_in": "r²SCAN+U (U = 2.5 eV on Fe and 1.4 eV on Ti)", "starting_structure": "a calculated one from the Materials Project"}, "ground_state": {"method": "r²SCAN+U", "program": "dft", "energy_above_hull_meV_per_atom": 37}, "notes_on_the_results": {"notes": ["By their coarse meshes of k-points, the list's energies can be several meV off.", "Spins are opposed in all of the Fe–Fe pairs at 3.70 Å and in half at 5.18 Å. The spins form (110) layers 0.9 to 2.5 Å apart, two up and two down. The pairs that O bridges at over 140° are Fe–O–Fe at 3.70 Å (146°), all opposed.", "This is the lowest state found from 12 collinear starts. The list's distances and energies, per Fe, are from rougher runs with fewer k-points, on the structure relaxed from parallel spins. With the two compared states relaxed and with the full k-points, this state lies 95 meV per Fe below parallel spins. The list leaves out further states, from −46 up."]}}